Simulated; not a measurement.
{"formula": "C7H5Br2NS", "space_group": "P2_1/c", "property": "spin–orbit splittings at the band edges", "method": {"name": "r²SCAN with spin–orbit coupling", "program": "dft", "known_error": "In our tests on 11 semiconductors with no atom heavier than tellurium, r²SCAN's split-off energies were typically 5% under the measured ones (in Carrier and Wei, arXiv:cond-mat/0403409), while its gaps are usually too narrow, and its spin splittings have had only one test against measurement (Sakano et al., arXiv:1205.3005)."}, "notes": ["The bands, and so the gap, were made self-consistent with spin–orbit coupling, with no atom moved.", "The crystal has an inversion, which with time reversal keeps every level twofold, so no band's spins are split.", "Coordinates of k are in the reciprocal axes of the conventional cell.", "The remaining notes are on the crystal's structure and ground state.", "In a crystal of molecules, the gap in r²SCAN+rVV10 was typically 35 to 45% narrower than by G₀W₀ in our tests."], "structure": {"cell": {"a": 7.847, "b": 7.905, "c": 14.184, "beta": 99.6}, "sites": [["C", "4e", 0.0211, 0.08, 0.364], ["C", "4e", 0.0477, 0.2086, 0.0211], ["C", "4e", 0.1137, 0.7491, 0.0294], ["C", "4e", 0.1309, 0.6463, 0.111], ["C", "4e", 0.1831, 0.1188, 0.4145], ["C", "4e", 0.1953, 0.2274, 0.4921], ["C", "4e", 0.3989, 0.7318, 0.2064], ["H", "4e", 0.0568, 0.129, 0.0839], ["H", "4e", 0.2974, 0.0666, 0.392], ["H", "4e", 0.3211, 0.2396, 0.0314], ["H", "4e", 0.3215, 0.0132, 0.6872], ["H", "4e", 0.3548, 0.6396, 0.6884], ["N", "4e", 0.2919, 0.6104, 0.1676], ["S", "4e", 0.4151, 0.2014, 0.2218], ["Br", "4e", -0.0043, 0.0665, 0.7424], ["Br", "4e", 0.3112, 0.6766, 0.4799]], "relaxed_in": "r²SCAN+rVV10", "starting_structure": "a measured one from the Crystallography Open Database"}, "values": {"r²SCAN_gap_without_the_coupling_eV": 2.98, "r²SCAN_gap_with_the_coupling_eV": 2.97, "valence_top_at": "near k = (0, 0.17, 0)", "conduction_bottom_at": "near k = (0.08, 0, −0.42)", "valence_spin_splitting_meV": 0, "valence_spin_splitting_coefficient_α_eV_Å": 0, "conduction_spin_splitting_meV": 0, "conduction_spin_splitting_coefficient_α_eV_Å": 0}, "ground_state": {"method": "r²SCAN+rVV10", "program": "dft", "energy_above_hull_meV_per_atom": 305, "magnetic_order": "none"}, "notes_on_the_results": {"notes": ["Without the coupling, neither edge is a threefold level that lies clear of the other bands, so no split-off energy is given.", "The remaining notes are on the crystal's structure and ground state.", "Its volume ends 6% smaller than in the measured structure from which it began. The calculation leaves out thermal and zero-point expansion."]}, "run_times": {"this_property": ["r²SCAN single point, 2 runs (64 atoms): 6 s (12 k-points) and 14 s (48 k-points) on 16 vCPUs (AMD EPYC).", "r²SCAN single point with band energies, 2 runs (64 atoms, 12 k-points): 24 s (bands at 60 k-points) and 24 s (bands at 23 k-points) on 16 vCPUs.", "r²SCAN+SOC single point with band energies (64 atoms, 12 k-points, with a search for the band edges over many further k-points): 19 s on 16 vCPUs (AMD EPYC).", "Together these used 23 vCPU-minutes."]}}